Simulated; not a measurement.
{"formula": "CsTl2CeF6", "space_group": "P2_1/c", "property": "magnetic ordering temperature, exchange couplings and magnons", "method": {"name": "r²SCAN+U (U = 1 eV on Ce) fit to collinear orders' energies, with a classical Monte Carlo", "program": "The DFT code and UppASD 6.0.2", "known_error": "Our tests had too few crystals with such spins to give its error."}, "notes": ["These values belong to the calculated collinear order, which may well not be the real one, and another order would have others.", "The couplings are from the energies of collinear orders, with the relaxed crystal held. 13 runs were made, in cells of up to 40 atoms. The k-meshes have 12 to 24 points.", "The remaining notes are on the crystal's structure and ground state.", "In our tests on UO₂, CeO₂ and CeF₃, the gap in r²SCAN+U was about 1 to 3 eV too narrow (against the measured gaps in Chen and Kaltsoyannis, J. Phys. Chem. C 126, 11426, 2022; Lukens et al., Chemical Science, 2023; and Itoh et al., Journal of Luminescence, 2009).", "With spin–orbit coupling a gap in r²SCAN+U is usually too narrow, so it needn't be nearer the real one than the gap without.", "r²SCAN+U can choose the wrong magnetic order, or give one to a crystal that really has none."], "caution": "Some of these results are doubtful; see the notes after them.", "values": {"curie_temperature_K": null}, "structure": {"cell": {"a": 6.571, "b": 7.33, "c": 11.357, "beta": 123.46}, "sites": [["Cs", "2a", 0, 0, 0], ["Tl", "4e", 0.2197, 0.0368, 0.731], ["Ce", "2d", 0.5, 0, 0.5], ["F", "4e", 0.1634, 0.139, 0.4772], ["F", "4e", 0.2372, 0.7587, 0.3884], ["F", "4e", 0.4266, 0.104, 0.2878]], "relaxed_in": "r²SCAN+U (U = 1 eV on Ce)", "starting_structure": "a calculated one from the Alexandria database"}, "ground_state": {"method": "r²SCAN+U", "program": "dft", "energy_above_hull_meV_per_atom": 62, "magnetic_order": "ferromagnetic", "kind_of_order_is_decided_in_this_method": false}, "notes_on_the_results": {"notes": ["Because of the f moments of Ce, none of the figures below is given as a value.", "They are fitted to E = −Σ J e·e over pairs of unit vectors, so a positive J favours parallel spins. There are 4 couplings, out to 7.3 Å, which take in those of longer bonds. The fit misses the energies by 0.00 meV per spin, where those energies span 0.01 meV per spin. The spins are Ce 1.0 μB, by the orders' net moments. Spin–orbit coupling is left out, and the functional describes the f moments of Ce badly, so what follows may be far from the truth.", "No coupling reaches 0.01 meV, so its spins are as good as free, and there are no values.", "The remaining notes are on the crystal's structure and ground state.", "The magnetic order is undecided, since the lowest states are too close to rank with confidence."]}, "run_times": {"this_property": ["r²SCAN+U single point, 12 runs (spin-polarised): from 39 s (20 atoms, 24 k-points) to 4.1 min (40 atoms, 12 k-points) on 16 vCPUs, summing to 22 min.", "r²SCAN+U single point (20 atoms, 24 k-points, spin-polarised): 2.5 min on 4 vCPUs (Intel Xeon).", "Together these used 6.1 vCPU-hours."]}}